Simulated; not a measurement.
{"material": "A free film of tetragonal (P4₂/nmc) ZrO2 with (110) faces, 6 layers of cations thick, at -1.5% biaxial strain, bare", "series": ["A free film of tetragonal (P4₂/nmc) ZrO2 with (110) faces, 6 layers of cations thick, bare. What changes is the strain.", "A free film of a compound in the phase tetragonal (P4₂/nmc) with (110) faces, 6 layers of cations thick, at -1.5% biaxial strain, bare. What changes is the compound.", "A free film of ZrO2 with faces that come from the fluorite cube's {100}, 6 layers of cations thick, at -1.5% biaxial strain, bare. What changes is the phase and its face."], "method": "Plane-wave PAW DFT in VASP 6.6.1, with static nuclei and a 600 eV cutoff, on a neutral periodic film of Zr12O24 with 14 Å of vacuum and a dipole correction. It was cut from the crystal's r²SCAN+rVV10 structure (indexed on a cell of 3.595, 3.595 and 5.204 Å at 90.0°, 90.0° and 90.0°), with a face of 5.007 × 5.126 Å at 90.0°. Energies are on a 2×2 k-mesh that is shifted off Γ. Levels are on a 2×2 one with Γ, which can miss a band's edge, and so are HSE06's energies, as differences from r²SCAN+rVV10's. One-shot HSE06 is HSE06's energy and levels on r²SCAN+rVV10's orbitals, without self-consistency. There is no vibrational energy, substrate or electrode. The learned potential PET-MAD, with an electrostatic term of ours, relaxed 171 arrangements of a face on 1 cut between the layers of cations, with the inside held, and then 18 whole films. It also relaxed 21 starts made from the forms that like films take at another thickness or strain, in a smaller cell or in a like compound. With steps from PET-MAD, r²SCAN+rVV10 relaxed 3 structures, and this is the lowest that keeps the phase. The others ended -1.43 and -1.48 eV from it. No larger cell was searched, and no other phase unless this film or a like one fell into it. Every atom was free, with no symmetry. The other functionals' values are single points on that structure and on its crystal's. By our own marks, a film keeps its phase if at most a twentieth of its middle layers' bonds break, as few are new, and as vectors they lie within 0.3 Å of the crystal's on average, and keep 40% of the differences between their lengths. A bond that moves by over 1.2 Å counts as broken.", "known_errors": ["r²SCAN+rVV10's bare surface energies, as means over Wulff shapes, against 17 measured on oxides, nearly all by calorimetry on powders: 28% off on average (our mark is 25%), and 7 are too large in size; the changes between them are 79% off (mark 50%), and 37 of 49 go the right way. This missed our marks. The measurements disagree too: monoclinic ZrO2 has 3.45 J/m² by its heat of solution (Radha et al., 2009), and 1.93 by that of adsorbing water (Drazin and Castro, 2015).", "r²SCAN+rVV10's shifts of the outer atoms, against 18 from diffraction on TiO2, Al2O3, MgO and ZnO: 64% off on average (our mark is 40%), and 12 are too large in size; 16 of 18 have the right sign. This missed our marks.", "The crystals' ionisation energies in HSE06, one-shot or self-consistent, against 9 from photoemission on oxides and GaN: 7% off on average (our mark is 10%), and 3 are too large in size; the changes between them are 71% off (mark 50%), and 24 of 27 go the right way. This missed our marks.", "A search with twice the effort, from another seed, found a lower form, by over 0.02 J/m², in 0 of 40 bare films that keep their phase. The largest gain was 0.00 J/m², or 0% of their mean surface energy.", "The records give the forms so found, but a film with no such start may have missed as much.", "In PBEsol, Quantum ESPRESSO's energies for each area differ from VASP's by 1.1% on average, in 82 of our bare films.", "On average over the 319 of our bare ZrO2 films that had both, one-shot HSE06 differs from self-consistent HSE06 by 0.2% in the energy for each area, +0.05 eV (+0.6%) in the ionisation energy and +0.12 eV (+2.4%) in the gap."], "doubts": ["Some of these results are doubtful; see the notes after them."], "thickness_at_the_crystal's_density_nm": 1.53, "r²SCAN+rVV10_phase": "Of the 48 bonds that its middle has as cut, it has broken 0, and it has made 0 new. As vectors they lie 0.14 Å from the crystal's, and have 90% of the differences between their lengths. The coordination there is 6.8. So it keeps its phase. It is only metastable, as another film that was found lies 1.48 eV a cell (123 meV per cation) lower in r²SCAN+rVV10, at the same lattice. Of the 48 bonds that that one's middle has as cut, it has broken 6, and it has made 0 new. As vectors they lie 0.66 Å from the crystal's, and have -0% of the differences between their lengths. The coordination there is 6.4. So it has left its phase, as it was cut. Of the compound's crystals that we calculated, each turned and strained to fit, the nearest to its middle is monoclinic (P2₁/c), with the atoms a root-mean-square 0.22 Å off, and the next is non-polar orthorhombic (Pbcn), at 0.27 Å. That is no close fit.", "energies": {"about": "The film's energy over that of its crystal under the same strain, for the area of its two faces, so it's their mean.", "surface_energy_J_per_m2": {"r²SCAN+rVV10": 2.041, "r²SCAN": 1.768, "PBEsol": 1.733, "LDA": 2.078, "one-shot HSE06": 1.681, "HSE06": 1.681, "spread_as_percent_of_the_main_value": 19}, "the_compound's_usual_phase": "monoclinic (P2₁/c)", "the_film's_energy_over_that_phase's_crystal_meV_per_cation": {"r²SCAN+rVV10": 627.2, "r²SCAN": 581.1, "PBEsol": 552.1, "LDA": 594.9, "one-shot HSE06": 561.8, "HSE06": 560.3}, "its_own_crystal's_part_of_that_meV_per_cation": {"r²SCAN+rVV10": 82.3, "r²SCAN": 109.1, "PBEsol": 89.3, "LDA": 40.0, "one-shot HSE06": 113.0, "HSE06": 111.4}}, "r²SCAN+rVV10_stress": {"about": "The film's stress beyond its crystal's, as the mean of its two faces. It's positive where a face would shrink, and x is along the cell's first axis.", "surface_stress_N_per_m": {"xx": 4.47, "yy": 6.25, "xy": 0.04}, "the_crystal's_own_GPa": {"xx": -8.0, "yy": -5.96, "xy": 0.0}}, "levels_eV": {"the_top's_vacuum_over_the_bottom's": {"r²SCAN+rVV10": 0.01, "r²SCAN": 0.01, "PBEsol": 0.01, "LDA": 0.01, "HSE06": 0.01}, "about_the_edges": "Against the vacuum beside each face. The film's own edges are its last filled and first empty levels, wherever in the film they lie. The crystal's edges are those of the bulk, placed by the mean potential at the middle layers' cations, so they leave out surface states and confinement.", "the_film's_own_edges": {"r²SCAN+rVV10": {"top": {"ionisation_energy": 7.64, "electron_affinity": 3.85}, "bottom": {"ionisation_energy": 7.63, "electron_affinity": 3.84}, "gap": 3.78}, "one-shot HSE06": {"top": {"ionisation_energy": 8.41, "electron_affinity": 3.4}, "bottom": {"ionisation_energy": 8.4, "electron_affinity": 3.39}, "gap": 5.0}, "HSE06": {"top": {"ionisation_energy": 8.37, "electron_affinity": 3.49}, "bottom": {"ionisation_energy": 8.36, "electron_affinity": 3.48}, "gap": 4.88}}, "the_crystal's_edges": {"r²SCAN+rVV10": {"top": {"ionisation_energy": 8.19, "electron_affinity": 3.68}, "bottom": {"ionisation_energy": 8.18, "electron_affinity": 3.67}, "gap": 4.51}, "one-shot HSE06": {"top": {"ionisation_energy": 8.93, "electron_affinity": 3.19}, "bottom": {"ionisation_energy": 8.92, "electron_affinity": 3.18}, "gap": 5.74}, "HSE06": {"top": {"ionisation_energy": 8.96, "electron_affinity": 3.31}, "bottom": {"ionisation_energy": 8.96, "electron_affinity": 3.3}, "gap": 5.65}}, "a_triplet's_energy_over_this_state_in_r²SCAN+rVV10": "about 4.4. "}, "r²SCAN+rVV10_structure": {"about": "Coordinations are Hoppe's effective ones, with their weighted bond lengths. An anion's charge is Bader's, with its hydrogens'. A face's anions are those down to 1.2 Å under its outer layer of cations.", "space_group_within_0.05_A": "P222_1", "its_cut_leaves_two_like_faces": true, "the_crystal": {"coordination": 7.0, "bond_A": 2.156, "bader_charge_e": 2.69, "anions": ["8 O on 4 cations at 2.21 Å, -1.34 e"]}, "layers_of_cations_from_the_top": {"coordination": [4.9, 6.5, 6.8, 6.8, 6.5, 4.9], "bond_A": [2.073, 2.147, 2.155, 2.155, 2.147, 2.073], "bader_charge_e": [2.6, 2.68, 2.68, 2.68, 2.68, 2.6]}, "spacings_between_them_A": [2.624, 2.584, 2.574, 2.584, 2.624], "their_changes_from_the_crystal's_percent": [2.6, 1.1, 0.7, 1.1, 2.6], "each_face's_anions_and_any_foreign_ones_inside": {"top": ["2 O on 2 cations at 2.03 Å, -1.27 e", "2 O on 4 cations at 2.24 Å, -1.34 e"], "bottom": ["2 O on 2 cations at 2.03 Å, -1.27 e", "2 O on 4 cations at 2.24 Å, -1.34 e"]}, "cell_A": [[5.007, 0.0, 0.0], [0.0, 5.126, 0.0], [0.0, 0.0, 28.9]], "fractional_positions": {"O": "0.7393 0.7416 0.7581; 0.2367 0.2488 0.7579; 0.2406 0.7590 0.6909; 0.7361 0.2342 0.6908; 0.7331 0.7328 0.6694; 0.2443 0.2612 0.6691; 0.2487 0.7131 0.5955; 0.7298 0.2789 0.5953; 0.7367 0.7860 0.5838; 0.2424 0.2056 0.5835; 0.2382 0.7885 0.5000; 0.7381 0.6941 0.5000; 0.7382 0.2072 0.5000; 0.2381 0.3018 0.4999; 0.7414 0.7886 0.4164; 0.2358 0.2080 0.4163; 0.2294 0.7150 0.4046; 0.7484 0.2809 0.4045; 0.7472 0.7312 0.3308; 0.2361 0.2595 0.3306; 0.2391 0.7581 0.3091; 0.7435 0.2333 0.3091; 0.7390 0.7434 0.2420; 0.2416 0.2506 0.2419", "Zr": "0.9869 0.9951 0.7259; 0.4873 0.4956 0.7236; 0.9878 0.4971 0.6345; 0.4883 0.9967 0.6334; 0.4882 0.4970 0.5461; 0.9875 0.9974 0.5429; 0.4878 0.9979 0.4571; 0.9882 0.4981 0.4538; 0.9886 0.9981 0.3666; 0.4886 0.4980 0.3655; 0.9898 0.4972 0.2764; 0.4894 0.9975 0.2741"}}, "notes_on_the_results": {"doubts": ["Any faces with which it leaves its phase are passed over, so its faces needn't be those that it has at other thicknesses.", "No barrier towards the lower film was calculated, so this one may only rest on a shoulder on the way there."]}, "run_times": ["a crystal's r²SCAN+rVV10 relaxation in VASP, with steps from PET-MAD, 10 runs (12 to 24 atoms): 274 to 1,537 s each on 16 vCPUs (AMD EPYC, Intel Xeon).", "a crystal's r²SCAN+rVV10 relaxation in VASP, with steps from PET-MAD, 3 runs (12 atoms): 330 to 499 s each on 8 vCPUs (AMD EPYC, Intel Xeon).", "a search of the faces with the learned potential PET-MAD, 2 runs (36 atoms): 167 to 198 s each on 16 vCPUs (AMD EPYC).", "a film's r²SCAN+rVV10 relaxation in VASP, with steps from PET-MAD, 3 runs (36 atoms): 587 to 838 s each on 16 vCPUs (AMD EPYC, Intel Xeon).", "relaxations with the learned potential PET-MAD, 3 runs (36 atoms): 45 to 65 s each on 8 vCPUs (AMD EPYC, Intel Xeon).", "a film's single points in VASP, in r²SCAN+rVV10, r²SCAN, PBEsol and the LDA, with Bader's charges by critic2 (36 atoms): 559 s on 16 vCPUs (Intel Xeon).", "a film's r²SCAN+rVV10 single point in VASP, as a triplet (36 atoms): 1,439 s on 16 vCPUs (Intel Xeon).", "a film's one-shot HSE06 single point in VASP, after one in r²SCAN+rVV10 (36 atoms): 349 s on 16 vCPUs (Intel Xeon).", "a film's HSE06 single point in VASP, after one in r²SCAN+rVV10 (36 atoms): 1,743 s on 32 vCPUs (Intel Xeon).", "a crystal's single points in VASP, in r²SCAN+rVV10, r²SCAN, PBEsol and the LDA, with Bader's charges by critic2, 2 runs (12 atoms): 137 to 221 s each on 8 vCPUs (AMD EPYC).", "a crystal's one-shot HSE06 single point in VASP, after one in r²SCAN+rVV10, 4 runs (12 atoms): 125 to 197 s each on 8 vCPUs (AMD EPYC).", "a crystal's HSE06 single point in VASP, after one in r²SCAN+rVV10, 2 runs (12 atoms): 736 to 1,064 s each on 16 vCPUs (AMD EPYC).", "a crystal's single points in VASP, in r²SCAN+rVV10, r²SCAN, PBEsol and the LDA, with Bader's charges by critic2, 2 runs (12 atoms): 155 to 179 s each on 16 vCPUs (AMD EPYC).", "a crystal's HSE06 single point in VASP, after one in r²SCAN+rVV10, 2 runs (12 atoms): 952 to 1,148 s each on 32 vCPUs (AMD EPYC)."]}